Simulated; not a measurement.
{"formula": "Hf3N4", "space_group": "I-43d", "property": "surface energy and band edges", "of": {"face": "(1 0 0)", "termination": "half a plane of Hf, with 2 N at 0.44 Å beneath it as cut"}, "method": {"name": "r²SCAN on a slab, with HSE06 for the band edges that are marked so", "program": "dft", "known_error": "In our tests on ten faces, ionisation energies were on average 0.4 eV off in HSE06 and 0.8 in r²SCAN, and up to 1.1 and 1.7 too low (MgO), and seven faces' affinities 0.3 and 0.4 eV off on average, and up to 0.9 and 1.2; the surface energy is untested."}, "notes": ["The cut leaves half of one plane on each side, and a face that ends in a whole plane can have very different values.", "The cut breaks 35.6 Hf–N (2.19 to 2.46 Å) bonds per nm², for the two new faces together.", "The slab is bare and stoichiometric. A learned potential (PET-OMat) chose its cut and starting positions, from which r²SCAN relaxed it, with its middle held. A reconstruction may have been missed.", "The remaining notes are on the crystal's structure and ground state.", "The measured crystal that matches it was made under high pressure, and may be only metastable at normal pressure.", "A real form can lie above another if it is made at high pressure or temperature. DFT can also misrank two forms, as r²SCAN puts rutile above anatase, and hcp Co above bcc.", "The gap in r²SCAN is typically 20 to 30% too narrow, by our tests.", "With spin–orbit coupling a gap in r²SCAN is usually too narrow, so it needn't be nearer the real one than the gap without."], "caution": "Some of these results are doubtful; see the notes after them.", "values": {"surface_energy_J_per_m2": 2.26, "ionisation_energy_eV": 3.71, "electron_affinity_eV": 2.35, "ionisation_energy_hse06_eV": 3.99, "electron_affinity_hse06_eV": 2.04, "gap_at_face_eV": 1.36, "tensile_surface_stress_averaged_over_directions_N_per_m": 3.2, "outer_atoms_move_out_from_slab_middle_A": {"Hf": -0.18}}, "structure": {"cell": {"a": 6.708}, "sites": [["Hf", "12a", 0.375, 0, 0.25], ["N", "16c", 0.0649, 0.0649, 0.0649]], "relaxed_in": "r²SCAN", "starting_structure": "a measured one from the Crystallography Open Database", "slab": {"atoms": 84, "thickness_A": 20.1, "surface_cell": {"a": 6.71, "b": 6.71, "gamma": 90.0}}}, "ground_state": {"method": "r²SCAN", "program": "dft", "energy_above_hull_meV_per_atom": 87, "magnetic_order": "none"}, "notes_on_the_results": {"notes": ["The values leave out spin–orbit coupling, which takes the crystal's gap from 1.36 to 1.25 eV, and can move both band edges.", "Another cut of this face, which the learned potential puts about as low or lower, wasn't calculated to the end or failed a check.", "The remaining notes are on the crystal's structure and ground state.", "The crystal lies 87 meV per atom above another structure of this formula, one from OQMD in space group C2/m."]}, "run_times": {"this_property": ["The learned potential PET-OMat, first guess at the structure, which DFT may not use (14 atoms): 13 s on 4 vCPUs (Intel Xeon).", "The learned potential PET-OMat, screening and relaxations of candidate slabs, 4 runs (at most 128 atoms): from 1.9 min (1 face) to 3.6 min (8 faces) on 16 vCPUs (AMD EPYC), summing to 10 min.", "r²SCAN single point, 15 runs: from 26 s (56 atoms, 9 k-points, cell with vacuum) to 17 min (126 atoms, 40 k-points, cell with vacuum) on 16 vCPUs, summing to 56 min.", "r²SCAN single point, 6 runs: from 16 s (14 atoms, 72 k-points) to 3.6 min (14 atoms, 1,620 k-points) on 4 vCPUs (AMD EPYC), summing to 8.2 min.", "r²SCAN relaxation in a fixed cell, 4 runs (cell with vacuum): from 46 s (56 atoms, 9 k-points, 7 steps) to 6.3 min (140 atoms, 12 k-points, 6 steps) on 16 vCPUs (AMD EPYC), summing to 10 min.", "r²SCAN single point with band energies, 2 runs (cell with vacuum): 2.1 min (84 atoms, 9 k-points, bands at 16 k-points) and 8.0 min (140 atoms, 15 k-points, bands at 14 k-points) on 16 vCPUs (AMD EPYC).", "r²SCAN single point with band energies, 2 runs (14 atoms, bands at 1 k-point): 8 s (4×4×4 k-mesh) and 10 s (5×5×5 k-mesh) on 4 vCPUs (AMD EPYC).", "HSE06 single point with band energies (14 atoms, 5×5×5 k-mesh, bands at 1 k-point): 63 s on 16 vCPUs (AMD EPYC).", "HSE06 single point (84 atoms, 6 k-points, cell with vacuum): 62 min on 32 vCPUs (AMD EPYC).", "HSE06 single point (56 atoms, 4 k-points, cell with vacuum): 16 min on 16 vCPUs (AMD EPYC).", "Together these used 61 vCPU-hours.", "These runs were for 6 cuts of its faces together."]}}